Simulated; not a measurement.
{"formula": "Ba2ZnSn3", "space_group": "Pmm2", "property": "plasma frequency and Fermi velocity", "method": {"name": "r²SCAN", "program": "The DFT code and BoltzTraP2 26.3.1", "known_error": "In our tests on 28 metals, its plasma frequencies missed the measured ones by 13% in the median and were mostly too high, most of all in the magnets Fe and FeSn, at 1.7 and 2.6 times the measured."}, "notes": ["BoltzTraP2 interpolated the bands from 441 irreducible k-points. The sums over the Fermi surface are at 300 K, without spin–orbit coupling. The plasma frequency is Drude's, unscreened. All electrons are taken to have one mean free path λ, which isn't calculated. Correlations that make electrons heavier are left out."], "structure": {"cell": {"a": 4.759, "b": 5.162, "c": 8.193}, "sites": [["Ba", "1a", 0, 0, 0], ["Ba", "1c", 0.5, 0, 0.4844], ["Zn", "1b", 0, 0.5, 0.6703], ["Sn", "1b", 0, 0.5, 0.3488], ["Sn", "1d", 0.5, 0.5, 0.1539], ["Sn", "1d", 0.5, 0.5, 0.8034]], "relaxed_in": "r²SCAN", "starting_structure": "a calculated one from the Alexandria database"}, "values": {"plasma_frequency_eV": 2.88, "rms_fermi_velocity_1e5_m_per_s": 4.96, "resistivity_times_mean_free_path_1e-16_ohm_m2": 31.9, "lowest_plasma_frequency_eV": 2.03, "highest_plasma_frequency_eV": 3.52, "resistivity_times_mean_free_path_along_best_axis_1e-16_ohm_m2": 22.6, "resistivity_times_mean_free_path_along_worst_axis_1e-16_ohm_m2": 56.8}, "ground_state": {"method": "r²SCAN", "program": "dft", "energy_above_hull_meV_per_atom": 41, "magnetic_order": "none"}, "notes_on_the_results": {"notes": ["The plasma frequency is 3.52 eV along a, 2.90 along c and 2.03 along b, with a root mean square of 2.88. On their own k-mesh, these sums have 0.43 states per eV and atom at the Fermi level.", "The resistivity times λ is 22.6 × 10⁻¹⁶ Ω m² along a, 31.2 along c and 56.8 along b, with a harmonic mean of 31.9.", "The remaining notes are on the crystal's structure and ground state.", "Another structure of this formula, one from Alexandria in space group Fmmm, lies 14 meV per atom below the crystal."]}, "run_times": {"this_property": ["r²SCAN single point with band energies (6 atoms, 224 k-points, bands at 72 k-points): 21 s on 4 vCPUs (AMD EPYC).", "r²SCAN single point with band energies, 4 runs (6 atoms, 224 k-points): from 7 s (bands at 192 k-points) to 23 s (bands at 320 k-points) on 16 vCPUs, summing to 56 s.", "BoltzTraP2, band interpolation and Boltzmann transport, 3 runs (6 atoms, 3 bands): from 3 s (72 irreducible k-points) to 4 s (441 irreducible k-points) on 4 vCPUs (AMD EPYC), summing to 10 s.", "Together these used 17 vCPU-minutes."]}}